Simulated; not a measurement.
{"formula": "Mg3Pd2Zn2Ga4", "space_group": "P-3m1", "property": "orbital make-up of the electronic states", "method": {"name": "r²SCAN, with Löwdin's projections of the states", "program": "our DFT code", "known_error": "In our tests on 61 crystals, our DFT code and VASP agreed within 0.05 eV on a centre and 1 point on a share nine times in ten, but another choice of orbitals often changes a share by 10 to 60% of itself, and typically moves a centre by 0.1 eV, or by 0.3 for an early metal's d and 0.7 for a metal's p."}, "notes": ["Our DFT code projects the states on free atoms' orbitals, made orthogonal by Löwdin's method, and our own script averages over energy, so counts and shares are approximate.", "A shell's centre is the mean energy of the middle 80% of its filled states, over all its element's atoms, and its marks are the means around their 10% and 90% points. Its count includes its share of the bonds, so a formally empty shell has one too.", "In our tests against measurement (in arXiv:1505.05245 and arXiv:2007.11150), r²SCAN put the d states of Zn and Cd 1.6 to 3.2 eV too high.", "Energies are from the Fermi level, and states are counted down to −12 eV, or −17 for Zn 3d, Ga 4s and Ga 4p. A shell may have gaps between its marks, so its centre is a mean and needn't be a level. Weight in a distant band can pull a mark far out, and the centre too.", "Densities of states are of both spins, and are converged to about 5%, except beside narrow peaks and in dips. Those at the Fermi level are averaged over about 0.1 eV, so beside a steep edge they take in its tail.", "The rest of the states lies in shells that aren't named, such as most elements' outer s, or in no orbital, as between the atoms. Most metals' empty p shells aren't projected on, so their neighbours' counts and shares take in part of that weight."], "values": {"filled_shells": {"Pd 4d": {"electrons_per_atom": 9.4, "centre_eV": -3.81, "lower_mark_eV": -5.2, "upper_mark_eV": -2.3}, "Zn 3d": {"electrons_per_atom": 10.0, "centre_eV": -7.5, "lower_mark_eV": -7.8, "upper_mark_eV": -7.2}, "Ga 4s": {"electrons_per_atom": 1.5, "centre_eV": -6.58, "lower_mark_eV": -8.9, "upper_mark_eV": -1.7}, "Ga 4p": {"electrons_per_atom": 2.9, "centre_eV": -2.96, "lower_mark_eV": -6.5, "upper_mark_eV": -0.6}}, "states_at_the_fermi_level_per_eV_per_atom": 0.3, "mean_states_per_eV_per_atom_in_ranges_from_the_fermi_level": {"−1.5 to 0 eV": 0.33, "−0.3 to 0 eV": 0.29, "0 to 0.3 eV": 0.32, "0 to 1.5 eV": 0.3}, "shares_at_the_fermi_level_percent": {"Ga 4p": 62, "Pd 4d": 11, "Ga 4s": 9, "Zn 3d": 1, "the rest": 18}, "states_at_the_fermi_level_per_eV_per_atom_of_its_element": {"Pd 4d": 0.18, "Zn 3d": 0.012, "Ga 4s": 0.072, "Ga 4p": 0.5}}, "structure": {"cell": {"a": 4.368, "c": 11.54}, "sites": [["Mg", "1a", 0, 0, 0], ["Mg", "2c", 0, 0, 0.2594], ["Pd", "2d", "1/3", "2/3", 0.1321], ["Zn", "2d", "1/3", "2/3", 0.5855], ["Ga", "2d", "1/3", "2/3", 0.3614], ["Ga", "2d", "1/3", "2/3", 0.8843]], "relaxed_in": "r²SCAN", "starting_structure": "a calculated one from the Alexandria database"}, "ground_state": {"method": "r²SCAN", "program": "our DFT code", "energy_above_hull_meV_per_atom": 75, "magnetic_order": "none"}, "notes_on_the_results": {"notes": ["Within 1.5 eV of the Fermi level the density of states, per eV and atom and averaged over about 0.1 eV, is highest (0.38) at the lower end of that range. Within 1.5 eV of the Fermi level it is lowest (0.23) at the upper end of that range."]}, "run_times": {"this_property": ["Our DFT code, r²SCAN single point with density of states (11 atoms, 243 k-points, 1,734-point k-mesh for the density of states): 19 s on 16 vCPUs (AMD EPYC)."]}}